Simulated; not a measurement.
{"formula": "Ca3La3YS8", "space_group": "R-3m", "property": "relaxed structure and formation energy", "method": {"name": "r²SCAN+rVV10", "program": "dft"}, "notes": ["A learned potential took the relaxation's first steps, and DFT finished it. No distortion of lower symmetry was looked for, except any that an order of spins or orbitals brings, so the crystal may be unstable against one.", "The hull is built from a list of measured and predicted phases of these elements, in the same method. Most of those were relaxed by a learned potential and then loosely by DFT, which in a few left the potential's cell as it was.", "In our tests the cohesive energies of 22 transition metals missed by 0.4 eV per atom on average, and a compound carries its elements' errors in proportion.", "The states at the Fermi level are averaged over about 0.1 eV.", "A label such as S1 counts that element's sites, in the structure's order.", "Our list of phases has no other structure of this formula, so none was compared."], "structure": {"cell": {"a": 8.159, "c": 19.767}, "sites": [["Ca", "9d", 0.5, 0, 0.5], ["La", "9e", 0.5, 0, 0], ["Y", "3a", 0, 0, 0], ["S", "6c", 0, 0, 0.246], ["S", "18h", 0.1581, 0.8419, 0.0816]], "relaxed_in": "r²SCAN+rVV10", "before_relaxation": {"source": "a calculated one from the Alexandria database", "space_group": "R-3m", "cell": {"a": 8.197, "c": 19.906}, "sites": [["Ca", "9d", 0.5, 0, 0.5], ["La", "9e", 0.5, 0, 0], ["Y", "3a", 0, 0, 0], ["S", "6c", 0, 0, 0.2467], ["S", "18h", 0.1585, 0.8415, 0.081]]}}, "values": {"formation_energy_eV_per_atom": -2.425, "energy_above_hull_meV_per_atom": 72, "cohesive_energy_eV_per_atom": 5.64, "band_gap_eV": 0.0, "states_at_fermi_level_per_eV_per_atom": 0.29, "unenhanced_sommerfeld_coefficient_mJ_per_K2_per_mol_of_atoms": 0.68, "density_g_per_cm3": 3.86, "volume_Å3_per_atom": 25.33, "magnetic_order": "none", "dimensions_of_bonding": 3, "is_polar": false, "nearest_neighbours_Å": {"Y–S": 2.76, "Ca–S": 2.83, "La–S": 2.91}, "neighbours": {"Ca": "6 S (2 at 2.83 and 4 at 2.85 Å) [CaS₆ octahedron, angles 86 to 94°]", "La": "6 S (4 at 2.91 and 2 at 2.92 Å) [LaS₆ octahedron, angles 85 to 95°]", "Y": "6 S at 2.76 Å [YS₆ octahedron]", "S1": "3 Ca at 2.83 Å and 3 La at 2.92 Å", "S2": "1 Y at 2.76 Å, 2 Ca at 2.85 Å and 2 La at 2.91 Å"}, "lowest_mixture_of_other_formulas": [{"formula": "CaS", "space_group": "Fm-3m", "share_of_atoms": 0.4, "formation_energy_eV_per_atom": -2.485, "structure_is_from": "the Materials Project"}, {"formula": "La10Y9S27", "space_group": "C2/m", "share_of_atoms": 0.341, "formation_energy_eV_per_atom": -2.526, "structure_is_by_analogy": true}, {"formula": "LaS", "space_group": "Fm-3m", "share_of_atoms": 0.222, "formation_energy_eV_per_atom": -2.466, "structure_is_from": "the Materials Project"}, {"formula": "La2S3", "space_group": "Pnma", "share_of_atoms": 0.037, "formation_energy_eV_per_atom": -2.538, "structure_is_from": "the Materials Project"}], "energy_above_that_mixture_meV_per_atom": 72}, "notes_on_the_results": {"notes": ["Through its 6 S, Ca shares edges with 4 Ca, 4 La and 2 Y, and corners with 6 La. Through its 6 S, La shares edges with 4 Ca, 4 La and 2 Y, and corners with 6 Ca. Through its 6 S, Y shares edges with 6 Ca and 6 La.", "The formation energy is relative to fcc Ca, double hcp La, hcp Y (ferromagnetic in r²SCAN+rVV10, unlike the real metal; the moments lower that metal by about 40 meV per Y atom) and orthorhombic S₈.", "No lower state came from starting with parallel or opposed spins.", "Its Fermi level lies about 0.8 eV above a gap of about 2.1 eV, with 2 electrons between them for every 15 atoms."], "on_the_method": {"known_error": "On compounds with a large volume per atom in our tests, it missed measured formation enthalpies by 0.06 eV per atom and volumes by 1.7% on average. Its competing phases and elements may have used any of our builds. Put on one zero, their energies agreed within 0.13 meV per atom in nine of ten, but about one magnetic run in fifty ended in another state."}}, "run_times": {"relaxation_and_ground_state": ["The learned potential PET-MAD, first guess at the structure, which DFT may not use (15 atoms): 10 s on 4 vCPUs (AMD EPYC).", "r²SCAN+rVV10 single point, 4 runs (15 atoms): from 12 s (108 k-points, light settings) to 14 s (3×3×3 k-mesh, spin-polarised) on 4 vCPUs (AMD EPYC), summing to 51 s.", "r²SCAN+rVV10 single point, 9 runs: from 8 s (15 atoms, 108 k-points, spin-polarised, light settings) to 56 s (30 atoms, 64 k-points, spin-polarised, light settings) on 16 vCPUs (AMD EPYC), summing to 3.2 min.", "r²SCAN+rVV10 relaxation (15 atoms, 5×5×5 k-mesh, 6 steps): 11 s on 16 vCPUs (AMD EPYC).", "r²SCAN+rVV10 single point with band energies (15 atoms, 5×5×5 k-mesh, bands at 65 k-points): 15 s on 16 vCPUs (AMD EPYC).", "Together these used 62 vCPU-minutes."]}}